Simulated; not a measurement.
{"formula": "BiCdVO5", "space_group": "Pna2_1", "property": "band gap", "method": {"name": "HSE06, without phonons or spin–orbit coupling, but for the values that name the coupling", "program": "dft", "known_error": "In our tests on 25 oxides of early transition metals to which it gave 2 to 4 eV, HSE06 missed the measured gap, mostly an edge of absorption, by 0.4 eV on average, and was usually too wide."}, "notes": ["The change that spin–orbit coupling makes to the gap is from HSE06 made self-consistent with it.", "HSE06's band edges weren't searched for again with the coupling, so its gap with that may really be narrower."], "caution": "The crystal's structure or ground state is in some doubt; see the notes after the results.", "values": {"band_gap_eV": 3.93, "gap_type": "direct", "valence_top_at": "Γ", "conduction_bottom_at": "Γ", "least_direct_gap_eV": 3.93, "band_gap_with_spin_orbit_eV": 3.73, "least_direct_gap_with_spin_orbit_eV": 3.73}, "structure": {"cell": {"a": 14.247, "b": 5.506, "c": 11.712}, "sites": [["Bi", "4a", 0.0861, 0.2465, 0], ["Bi", "4a", 0.1994, 0.7766, 0.1505], ["Cd", "4a", 0.0443, 0.2665, 0.6428], ["Cd", "4a", 0.0878, 0.2899, 0.3009], ["V", "4a", 0.153, 0.8016, 0.4653], ["V", "4a", 0.1565, 0.7745, 0.8155], ["O", "4a", 0.0644, 0.5713, 0.8057], ["O", "4a", 0.0785, 0.0192, 0.1515], ["O", "4a", 0.0869, 0.0664, 0.4642], ["O", "4a", 0.087, 0.5202, 0.1322], ["O", "4a", 0.0932, 0.6018, 0.5459], ["O", "4a", 0.1374, 0.0336, 0.7392], ["O", "4a", 0.1562, 0.6711, 0.3315], ["O", "4a", 0.1639, 0.8675, 0.9564], ["O", "4a", 0.236, 0.3472, 0.0188], ["O", "4a", 0.2412, 0.1401, 0.2763]], "relaxed_in": "r²SCAN", "starting_structure": "a measured one from the Crystallography Open Database"}, "ground_state": {"method": "r²SCAN", "program": "dft", "energy_above_hull_meV_per_atom": 0, "band_gap_eV": 2.99, "band_gap_with_spin_orbit_eV": 2.87, "magnetic_order": "none"}, "notes_on_the_results": {"notes": ["The remaining notes are on the crystal's structure and ground state.", "The ground state's band edges weren't searched for again with spin–orbit coupling, so its gap with that may be too wide."]}, "run_times": {"this_property": ["HSE06 single point with band energies (64 atoms, 6 k-points, bands at 6 k-points): 2.2 min on 32 vCPUs (Intel Xeon).", "HSE06 single point (64 atoms, 4 k-points): 44 s on 32 vCPUs (Intel Xeon).", "HSE06+SOC single point (64 atoms, 4 k-points): 5.6 min on 32 vCPUs (Intel Xeon).", "Together these used 4.5 vCPU-hours."]}}